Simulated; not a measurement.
{"formula": "YHf4N6", "space_group": "Cmcm", "property": "relaxed structure and formation energy", "method": {"name": "r²SCAN", "program": "dft", "known_error": "On compounds other than oxides and halides in our tests, it missed measured formation enthalpies by 0.06 eV per atom and volumes by 1.6% on average. Its competing phases and elements may have used one too. Put on one zero, their energies agreed within 0.13 meV per atom in nine of ten, but about one magnetic run in fifty ended in another state."}, "notes": ["A learned potential took the relaxation's first steps, and DFT finished it. No distortion of lower symmetry was looked for, except any that an order of spins or orbitals brings, so the crystal may be unstable against one.", "The values with spin–orbit coupling rest on a further run, with no atom moved. All the others leave it out.", "The hull is built from a list of measured and predicted phases of these elements, in the same method. Most of those were relaxed by a learned potential and then loosely by DFT, which in a few left the potential's cell as it was.", "In our tests the cohesive energies of 22 transition metals missed by 0.4 eV per atom on average, and a compound carries its elements' errors in proportion.", "The states at the Fermi level are averaged over about 0.1 eV.", "A label such as Hf1 counts that element's sites, in the structure's order.", "The formation energy is relative to hcp Y (ferromagnetic in r²SCAN, unlike the real metal; the moments lower it by about 40 meV per atom), hcp Hf and N₂ molecules.", "Our list of phases has no other structure of this formula, so none was compared."], "structure": {"cell": {"a": 3.169, "b": 10.584, "c": 16.274}, "sites": [["Y", "4c", 0, 0.148, 0.25], ["Hf", "8f", 0, 0.1067, 0.638], ["Hf", "8f", 0, 0.3694, 0.548], ["N", "4a", 0, 0, 0], ["N", "4c", 0, 0.8088, 0.25], ["N", "8f", 0, 0.2709, 0.0815], ["N", "8f", 0, 0.466, 0.6588]], "relaxed_in": "r²SCAN", "before_relaxation": {"source": "a calculated one from the Alexandria database", "space_group": "Cmcm", "cell": {"a": 3.178, "b": 10.629, "c": 16.324}, "sites": [["Y", "4c", 0, 0.1479, 0.25], ["Hf", "8f", 0, 0.1069, 0.6377], ["Hf", "8f", 0, 0.3694, 0.5478], ["N", "4a", 0, 0, 0], ["N", "4c", 0, 0.809, 0.25], ["N", "8f", 0, 0.2709, 0.0815], ["N", "8f", 0, 0.4665, 0.6586]]}}, "values": {"formation_energy_eV_per_atom": -1.968, "energy_above_hull_meV_per_atom": 0, "cohesive_energy_eV_per_atom": 7.27, "band_gap_eV": 0.0, "states_at_fermi_level_per_eV_per_atom": 0.1, "unenhanced_sommerfeld_coefficient_mJ_per_K2_per_mol_of_atoms": 0.22, "density_g_per_cm3": 10.79, "volume_Å3_per_atom": 12.4, "magnetic_order": "none", "formation_energy_with_spin_orbit_eV_per_atom": -1.965, "band_gap_with_spin_orbit_eV": 0.0, "states_at_fermi_level_with_spin_orbit_per_eV_per_atom": 0.1, "dimensions_of_bonding": 3, "is_polar": false, "nearest_neighbours_Å": {"Hf–N": 2.03, "Y–N": 2.33}, "neighbours": {"Y": "8 N (2 at 2.33, 4 at 2.48 and 2 at 3.03 Å), 2 Y at 3.17 Å and 10 Hf (2 at 3.25, 4 at 3.55 and 4 at 3.65 Å) [1 more N at 3.59 Å]", "Hf1": "6 N (5 at 2.03 to 2.24 and 1 at 2.51 Å), 8 Hf at 3.14 to 3.65 Å and 3 Y (1 at 3.25 and 2 at 3.55 Å) [HfN₆ octahedron, uneven bonds, angles 80 to 99°]", "Hf2": "6 N (1 at 2.07, 4 at 2.24 and 1 at 2.35 Å), 10 Hf at 3.14 to 3.43 Å and 2 Y at 3.65 Å [HfN₆ octahedron, uneven bonds, angles 86 to 97°]", "N1": "6 Hf (4 at 2.24 and 2 at 2.51 Å)", "N2": "2 Hf at 2.03 Å (128° apart) and 2 Y at 2.33 Å", "N3": "5 Hf (4 at 2.24 and 1 at 2.35 Å) and 1 Y at 3.03 Å", "N4": "3 Hf (1 at 2.07 and 2 at 2.20 Å) and 2 Y at 2.48 Å"}, "lowest_mixture_of_other_formulas": [{"formula": "Hf3N4", "space_group": "Pnma", "share_of_atoms": 0.636, "formation_energy_eV_per_atom": -1.873, "structure_is_from": "the Materials Project"}, {"formula": "YHfN2", "space_group": "R-3m", "share_of_atoms": 0.364, "formation_energy_eV_per_atom": -1.979, "structure_is_from": "Alexandria"}], "energy_above_that_mixture_meV_per_atom": -57}, "notes_on_the_results": {"notes": ["The relaxed crystal is itself among the listed phases, one from Alexandria.", "No lower state came from starting with parallel spins."]}, "run_times": {"relaxation_and_ground_state": ["The learned potential PET-MAD, first guess at the structure, which DFT may not use (22 atoms): 11 s on 4 vCPUs (AMD EPYC).", "r²SCAN single point, 5 runs (22 atoms): from 25 s (160 k-points, light settings) to 89 s (441 k-points) on 4 vCPUs, summing to 4.8 min.", "r²SCAN relaxation (22 atoms, 160 k-points, 6 steps): 4 s on one H100 GPU.", "r²SCAN relaxation (22 atoms, 441 k-points, 4 steps): 25 s on 16 vCPUs (AMD EPYC).", "r²SCAN single point with band energies (22 atoms, 160 k-points, bands at 170 k-points): 1.8 min on 4 vCPUs (Intel Xeon 6975P-C).", "r²SCAN single point with density of states (22 atoms, 96 k-points, 768-point k-mesh for the density of states): 3 s on one H100 GPU.", "r²SCAN+SOC single point with density of states (22 atoms, 96 k-points, 768-point k-mesh for the density of states): 2.2 min on 16 vCPUs (Intel Xeon).", "Together these used 69 vCPU-minutes and 8 s of an H100."]}}